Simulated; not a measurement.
{"formula": "Y2Te3", "space_group": "Fddd", "property": "relaxed structure and formation energy", "method": {"name": "r²SCAN+rVV10", "program": "dft", "known_error": "On compounds with a large volume per atom in our tests, it missed measured formation enthalpies by 0.06 eV per atom and volumes by 1.7% on average. Its competing phases and elements may have used any of our builds. Put on one zero, their energies agreed within 0.13 meV per atom in nine of ten, but about one magnetic run in fifty ended in another state."}, "notes": ["A learned potential took the relaxation's first steps, and DFT finished it. No distortion of lower symmetry was looked for, except any that an order of spins or orbitals brings, so the crystal may be unstable against one.", "The values with spin–orbit coupling rest on a further run, with no atom moved. All the others leave it out.", "The hull is built from a list of measured and predicted phases of these elements, in the same method. Most of those were relaxed by a learned potential and then loosely by DFT, which in a few left the potential's cell as it was.", "In our tests the cohesive energies of 22 transition metals missed by 0.4 eV per atom on average, and a compound carries its elements' errors in proportion.", "A label such as Y1 counts that element's sites, in the structure's order.", "The formation energy is relative to hcp Y (ferromagnetic in r²SCAN+rVV10, unlike the real metal; the moments lower that metal by about 40 meV per Y atom) and trigonal Te.", "Without spin–orbit coupling, a narrow gap in r²SCAN+rVV10 of a compound of Sb, Te, Hg or Tl can be too wide as well as too narrow.", "With spin–orbit coupling a gap in r²SCAN+rVV10 is usually too narrow, so it needn't be nearer the real one than the gap without."], "caution": "Some of these results are doubtful; see the notes after them.", "structure": {"origin_choice": 2, "cell": {"a": 8.683, "b": 12.256, "c": 26.016}, "sites": [["Y", "16g", 0.125, 0.125, 0.042], ["Y", "16g", 0.125, 0.125, 0.3755], ["Te", "16e", 0.3774, 0.125, 0.125], ["Te", "32h", 0.1242, 0.3757, 0.2081]], "relaxed_in": "r²SCAN+rVV10", "before_relaxation": {"source": "a calculated one from the Materials Project", "space_group": "Fddd", "origin_choice": 2, "cell": {"a": 8.758, "b": 12.347, "c": 26.2}, "sites": [["Y", "16g", 0.125, 0.125, 0.0419], ["Y", "16g", 0.125, 0.125, 0.3759], ["Te", "16e", 0.3744, 0.125, 0.125], ["Te", "32h", 0.1223, 0.3742, 0.2075]]}}, "values": {"formation_energy_eV_per_atom": -1.685, "energy_above_hull_meV_per_atom": 0, "cohesive_energy_eV_per_atom": 4.92, "band_gap_eV": 0.87, "gap_is_direct": true, "least_direct_gap_eV": 0.87, "density_g_per_cm3": 5.38, "volume_Å3_per_atom": 34.61, "magnetic_order": "none", "formation_energy_with_spin_orbit_eV_per_atom": -1.676, "band_gap_with_spin_orbit_eV": 0.57, "least_direct_gap_with_spin_orbit_eV": 0.57, "dimensions_of_bonding": 3, "is_polar": false, "nearest_neighbours_Å": {"Y–Te": 3.06}, "neighbours": {"Y1": "6 Te (4 at 3.07 and 2 at 3.08 Å) [YTe₆ octahedron]", "Y2": "6 Te (4 at 3.06 and 2 at 3.07 Å) [YTe₆ octahedron]", "Te1": "4 Y (2 at 3.06 and 2 at 3.08 Å)", "Te2": "4 Y (1 at 3.06 and 3 at 3.07 Å)"}, "lowest_mixture_of_other_formulas": [{"formula": "Y5Te7", "space_group": "C2/m", "share_of_atoms": 0.8, "formation_energy_eV_per_atom": -1.649, "structure_is_by_analogy": true}, {"formula": "YTe2", "space_group": "Immm", "share_of_atoms": 0.2, "formation_energy_eV_per_atom": -1.395, "structure_is_from": "Alexandria"}], "energy_above_that_mixture_meV_per_atom": -86}, "notes_on_the_results": {"notes": ["Through its 6 Te, Y1 shares edges with 8 Y, and corners with 2 Y (Y–Te–Y 179°). Through its 6 Te, Y2 shares edges with 7 Y, and corners with 4 Y (Y–Te–Y 179°).", "Another structure of this formula, one built by analogy with a form of Sc₂Te₃, in space group P-1, lies 11 meV per atom above the crystal.", "The relaxed crystal is itself among the listed phases, one from the Materials Project, and the Materials Project or the COD lists a sample in its space group.", "No moments survive from a start with parallel spins.", "The band gap is direct, at Γ. The conduction bands are as low at the zone-boundary point k = (0, 1, 0), to within 0.01 eV. Here k is in the reciprocal axes of the conventional cell.", "Its band edges weren't searched for again with spin–orbit coupling, so its gap with that may be too wide."]}, "run_times": {"relaxation_and_ground_state": ["r²SCAN+rVV10 single point, 2 runs (20 atoms): 26 s (25 k-points) and 47 s (15 k-points, spin-polarised) on 4 vCPUs (AMD EPYC).", "r²SCAN+rVV10 single point, 2 runs (20 atoms): 13 s (75 k-points) and 16 s (72 k-points) on 16 vCPUs (AMD EPYC).", "r²SCAN+rVV10 relaxation (20 atoms, 32 k-points, 5 steps): 18 s on 16 vCPUs (AMD EPYC).", "r²SCAN+rVV10 single point with band energies, 2 runs (20 atoms, 32 k-points): 13 s (bands at 8 k-points) and 20 s (bands at 45 k-points) on 16 vCPUs (AMD EPYC).", "r²SCAN+rVV10+SOC single point with band energies (20 atoms, 25 k-points, bands at 9 k-points): 26 s on 16 vCPUs (AMD EPYC).", "Together these used 33 vCPU-minutes."]}}